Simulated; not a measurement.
{"formula": "Cd4Te3S", "space_group": "Pmm2", "property": "quasiparticle band gap", "method": {"name": "G₀W₀ from r²SCAN, without phonons or spin–orbit coupling, but for the values that name the coupling", "program": "dft", "known_error": "In our tests on 16 semiconductors with heavy atoms, none an oxide, G₀W₀ from r²SCAN missed the measured band gap by 0.2 eV on average without spin–orbit coupling, and by 0.13 with it."}, "notes": ["For the gap with spin–orbit coupling, each band edge is moved as the coupling moves it in r²SCAN.", "The DFT code gives the quasiparticle levels, and our own scripts extrapolate them in plane waves and k-points and interpolate them onto a denser mesh of k-points.", "Coordinates of k are in the reciprocal axes of the conventional cell."], "caution": "Some of these results are doubtful; see the notes after them.", "structure": {"cell": {"a": 4.493, "b": 9.017, "c": 6.305}, "sites": [["Cd", "1a", 0, 0, 0], ["Cd", "1b", 0, 0.5, 0.0561], ["Cd", "2h", 0.5, 0.2697, 0.4989], ["Te", "1c", 0.5, 0, 0.2673], ["Te", "2g", 0, 0.2628, 0.7653], ["S", "1d", 0.5, 0.5, 0.2623]], "relaxed_in": "r²SCAN+rVV10", "starting_structure": "a calculated one, made by putting other elements into a structure from the Materials Project or the Crystallography Open Database and relaxing it with the learned potential PET-OMat"}, "values": {"band_gap_eV": 1.56, "gap_type": "direct, or nearly so", "valence_top_at": "Γ", "conduction_bottom_at": "Γ", "least_direct_gap_eV": 1.56, "numerical_error_eV": 0.06, "quasiparticle_weight_at_valence_top": 0.77, "quasiparticle_weight_at_conduction_bottom": 0.8, "gap_between_the_same_states_in_r²SCAN_eV": 0.97, "gap_between_the_same_states_with_bare_exchange_eV": 6.2, "band_gap_with_spin_orbit_eV": 1.38, "gap_type_with_spin_orbit": "direct", "least_direct_gap_with_spin_orbit_eV": 1.38}, "ground_state": {"method": "r²SCAN+rVV10", "program": "dft", "energy_above_hull_meV_per_atom": 21, "band_gap_eV": 0.93, "band_gap_with_spin_orbit_eV": 0.75, "magnetic_order": "none"}, "notes_on_the_results": {"notes": ["G₀W₀ starts from r²SCAN without rVV10, whose gap on this structure is 0.97 eV.", "Other k-points, in another valley or along a flat band, lie so near an edge in energy that whether the gap is direct is too close to tell. Taken at face value, the valence band is 0.01 eV lower at the zone-boundary point k = (0, 0.5, 0) than at Γ.", "On 72 k-points, with the screening and the empty bands cut off at 100 eV, G₀W₀'s gap is an unconverged 1.45 eV. Extrapolating the mesh, from 40 and 72 points, changes that by +0.03 eV. Extrapolating the basis, by runs with harder PAW files and cutoffs of up to 260 eV on a coarser mesh, and by a remainder that is fitted to higher cutoffs in small cells, changes it by +0.08 eV. The numerical error is about ±0.06 eV, mostly from the basis.", "The remaining notes are on the crystal's structure and ground state.", "Another structure of this formula, one from Alexandria in space group Pmn2_1, lies 7 meV per atom below the crystal."]}, "run_times": {"this_property": ["G₀W₀@r²SCAN quasiparticle energies with their ground state, 2 runs (8 atoms): 43 s (2 k-points, 2,499 bands, 260 eV screening cutoff) and 63 s (40 k-points, 647 bands, 100 eV screening cutoff) on 16 vCPUs.", "G₀W₀@r²SCAN quasiparticle energies with their ground state (8 atoms, 72 k-points, 647 bands, 100 eV screening cutoff): 57 s on 60 vCPUs (Intel Xeon).", "G₀W₀@r²SCAN quasiparticle energies with their ground state, 3 runs (8 atoms, 2 k-points): from 12 s (647 bands, 100 eV screening cutoff) to 33 s (1,296 bands, 165 eV screening cutoff) on 4 vCPUs (AMD EPYC), summing to 68 s.", "r²SCAN+rVV10 single point with band energies (8 atoms, 96 k-points, bands at 29 k-points): 24 s on 4 vCPUs (Intel Xeon Platinum 8488C).", "r²SCAN single point, 2 runs (8 atoms): 12 s (140 k-points) and 21 s (36 k-points) on 4 vCPUs (AMD EPYC).", "r²SCAN single point with band energies, 3 runs (8 atoms, 96 k-points): from 11 s (bands at 4 k-points) to 65 s (bands at 108 k-points) on 4 vCPUs, summing to 2.0 min.", "r²SCAN+SOC single point with band energies (8 atoms, 60 k-points, with a search for the band edges over many further k-points): 33 s on 16 vCPUs (Intel Xeon).", "Together these used 1.8 vCPU-hours."]}}